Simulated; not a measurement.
{"formula": "Ag2W2O7", "space_group": "C2/m", "property": "effective masses", "method": {"name": "r²SCAN without spin–orbit coupling or phonons, as the bare bands' conductivity masses, averaged over each edge's carriers at 300 K", "program": "The DFT code and BoltzTraP2 26.3.1", "known_error": "In our tests against HSE06 with spin–orbit coupling, r²SCAN's mean masses were 8% off for the electrons of 12 semiconductors and 13% off for the holes of nine, which were mostly too light."}, "notes": ["A carrier's mass is the harmonic mean over directions.", "The distance to the next band is the least at one k-point, among the states within 0.1 eV of the edge.", "Spin–orbit coupling on its heavy atoms can change the masses markedly.", "Coordinates of k are in the reciprocal axes of the conventional cell.", "The remaining notes are on the crystal's structure and ground state.", "r²SCAN puts Cu's and Ag's filled d levels too high, so such a compound's gap is typically 0.8 to 1.5 eV too narrow, and can close."], "caution": "The crystal's structure or ground state is in some doubt; see the notes after the results.", "structure": {"cell": {"a": 6.601, "b": 8.959, "c": 6.032, "beta": 101.44}, "sites": [["Ag", "4g", 0, 0.3231, 0], ["W", "4i", 0.2519, 0, 0.3997], ["O", "2c", 0, 0, 0.5], ["O", "4i", 0.4322, 0, 0.6751], ["O", "8j", 0.2252, 0.1632, 0.2349]], "relaxed_in": "r²SCAN", "starting_structure": "a calculated one from the Alexandria database"}, "values": {"electron_mass_mₑ": 1.9, "electron_masses_by_direction_mₑ": {"at 16° from a": 0.81, "at 16° from the normal to the ab plane": 3.5, "along b": 10}, "electron_density_of_states_mass_mₑ": 6.9, "effective_density_of_conduction_states_at_300_K_per_cm3": 4.5e+20, "conduction_bottom_at": "near k = (0.57, 0.06, −0.03)", "distance_to_the_next_conduction_band_eV": 0.33, "hole_mass_mₑ": 1.3, "hole_masses_by_direction_mₑ": {"at 13° from the normal to the ab plane": 0.66, "along b": 1.7, "at 13° from a": 5.7}, "hole_density_of_states_mass_mₑ": 1.6, "effective_density_of_valence_states_at_300_K_per_cm3": 5.2e+19, "valence_top_at": "Γ", "distance_to_the_next_valence_band_eV": 0.13}, "ground_state": {"method": "r²SCAN", "program": "dft", "energy_above_hull_meV_per_atom": 66, "magnetic_order": "none"}, "notes_on_the_results": {"notes": ["The remaining notes are on the crystal's structure and ground state.", "The crystal lies 66 meV per atom above another structure of this formula, a measured one (COD 4027815) in space group P-1."]}, "run_times": {"this_property": ["r²SCAN single point with band energies, 2 runs (11 atoms, 60 k-points): 16 s (bands at 1 k-point) and 30 s (bands at 90 k-points) on 4 vCPUs (Intel Xeon).", "r²SCAN single point with band energies, 4 runs (11 atoms, 60 k-points): from 11 s to 20 s (both of those: bands at 320 k-points) on 16 vCPUs (Intel Xeon), summing to 59 s.", "BoltzTraP2, band interpolation and Boltzmann transport (11 atoms, 6 bands, 610 irreducible k-points): 8 s on 4 vCPUs (AMD EPYC).", "Together these used 19 vCPU-minutes."]}}